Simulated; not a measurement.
{"series": "Guests making the same hops into vacancies of amorphous Ta₄N, in which only the guest changes", "guest": "Si", "host": "amorphous Ta₄N", "what": "One Si atom on a site of Ta, hopping into a vacancy of that site's element beside it. A real glass needn't diffuse by vacancies, which can close up, above all when it's warm.", "method": "Plane-wave PAW DFT in our DFT code, in neutral cells at the host's own lattice, with a Gaussian smearing of 0.1 eV and no vibrational terms. r²SCAN relaxed the atoms to about 0.025 eV/Å, and ran climbing-image elastic bands to 0.06, at the one k-point (¼, ¼, ¼) and without the program's default test that a top has only one unstable direction. Its energies are single points with a search for lower electronic states, on a shifted 2×2×2 mesh, with a smooth cutoff centred on 510 eV, and are extrapolated to no smearing. PBEsol and RPBE have the same structures, scaled to the host's volume in that functional, with no relaxation or search of their own, so a very low barrier can come out negative. They start from r²SCAN's state, or for a foreign guest from V to Ni afresh, with a moment on it.", "search": "The learned potential PET-MAD-S 1.6 tried 24 random vacancies, each with up to three of its nearest like atoms. 21 stayed open at both ends of a hop with a barrier, and each took its easiest such hop. r²SCAN ran 12 of them for the host's own atom, and these are among those that it confirmed. So they aren't a fair sample of all its sites, and probably favour that atom over a guest. A guest starts from that atom's band. The potential also relaxed three bowed paths for it, and r²SCAN ran the lowest that went another way, if that was about as low. Other neighbours' hops, and the vacancy's way back round the guest, weren't tried.", "definitions": "The substitution energy is that of exchanging a host atom for the guest, with both elements as reservoirs. It and the binding count from any lower state to which the host relaxed once its atom was put back (host_settled_by_eV). A vacancy's formation energy is against its own element too. The binding is positive where the guest makes the vacancy cheaper to form. The barrier is the path's top over its start. The activation over the host's own atom is the guest's barrier, less that atom's on the same hop and less the binding. An element's reference is its crystal, relaxed in each functional: diamond-type Si; body-centred cubic Ta. A rate is (kT/h) exp(−barrier/kT), with that prefactor assumed, for a guest that is already at the start. It ignores the hop back, and so is no rate of diffusion. Neighbours lie within 0.45 Å of the sum of the two covalent radii. Charges and volumes are Bader's, and are null where the program warned of unstable basins at or beside the guest, and for Be, whose charges proved erratic. Moments are Hirshfeld's, and in a host that is otherwise no magnet a small one on the cell alone may be an artefact. atoms_near lists those within 3.6 Å of the guest, by their x, y and z from it in Å. band is at the one k-point, and gives each image's distance of the guest from its start in Å, and its energy in eV. Of the other bands, an unfinished one was usually stopped as too high, so its top is no saddle, and one to no well ends under 0.05 eV below its top. band's_warnings are the program's own codes. estimated_change_at_a_relaxed_volume_eV comes from the pressures and the bulk modulus, and isn't included in any value.", "lab_check": "This sort of host hasn't been checked. In metallic glasses, changes between guests in the main method's mean activation over the host's own atom missed those in measured activation energies of diffusion by 105% of their size.", "known_errors": "Sites differ, and one guest's barriers in one host scatter by a median 60% of their mean. A missed path leaves a barrier too high. Twice as many bowed paths from another seed moved 48 barriers by a mean of 0.000 eV (0.0% of their mean size). Going from the one k-point to the mesh moved 1309 barriers of voids and vacancies by a mean of 0.05 eV (5% of their mean size), and a 3×3×3 mesh then moved 16 voids' barriers by a mean of 0.02 eV (1% of their mean size). VASP's r²SCAN, on the same structures, differed from 23 barriers by a mean of 0.005 eV (0.5% of their mean size). The test of a top's order left 13 voids' barriers unchanged, 12 of them in metallic glasses. Three more, in trial cells of nitrides, gave no comparison, as the repeat found a lower start. No larger cell was tried.", "the_host": {"cells": "3 periodic cells with no surface, chosen from four or five for a low energy and no strong Bragg peak, though so small a cell can be partly ordered or demixed. Learned potentials quenched them from the melt (NEP89, under 1 GPa, at about 200 K/ps; PET-MAD-S 1.6 at about 300 K/ps), with springs to keep hot anions from pairing. The learned PET-MAD-S 1.6 annealed each briefly and kept whichever of 650 or more local disturbances, swaps of unlike atoms among them, lowered it, and r²SCAN relaxed it to about zero stress. Such a glass can still settle further, and a deposited film can be more porous, less pure or crystalline.", "atoms_in_a_cell": {"N": 20, "Ta": 80}, "in_r²SCAN_without_spin": {"density_g_cm3": 15.5, "one_cell's_rough_bulk_modulus_GPa": 220, "states_at_the_Fermi_level_per_eV_and_atom": 0.56, "mean_Bader_charges_e": {"N": -1.79, "Ta": 0.45}}}, "over_the_hops": {"on_Ta_sites": {"substitution_energy_eV": {"count": 4, "mean": {"r²SCAN": 0.13, "PBEsol": -0.01, "RPBE": 0.1}, "r²SCAN's_range": [-0.22, 0.47], "r²SCAN's_standard_error": 0.19, "methods'_agreement_beyond_0.05_eV": {"on_each_member's_sign": {"agree": 4, "disagree": 0}, "on_each_pair's_order": {"agree": 4, "disagree": 0, "too_close_to_tell": 2}}}, "binding_to_the_vacancy_eV": {"count": 3, "mean": {"r²SCAN": -0.05, "PBEsol": -0.06, "RPBE": -0.05}, "r²SCAN's_range": [-0.75, 0.44], "r²SCAN's_standard_error": 0.36, "methods'_agreement_beyond_0.05_eV": {"on_each_member's_sign": {"agree": 3, "disagree": 0}, "on_each_pair's_order": {"agree": 3, "disagree": 0}}}, "barrier_eV": {"count": 4, "mean": {"r²SCAN": 0.87, "PBEsol": 0.74, "RPBE": 0.79}, "r²SCAN's_range": [0.12, 1.89], "r²SCAN's_standard_error": 0.38, "methods'_agreement_beyond_0.05_eV": {"on_each_member's_sign": {"agree": 4, "disagree": 0}, "on_each_pair's_order": {"agree": 6, "disagree": 0}}}, "activation_over_the_host's_own_atom_eV": {"count": 3, "mean": {"r²SCAN": 0.25, "PBEsol": 0.16, "RPBE": 0.18}, "r²SCAN's_range": [-0.51, 1.09], "r²SCAN's_standard_error": 0.46, "methods'_agreement_beyond_0.05_eV": {"on_each_member's_sign": {"agree": 3, "disagree": 0}, "on_each_pair's_order": {"agree": 3, "disagree": 0}}}}}, "hops": [{"hop": 1, "cell": 1, "between_sites_of": "Ta", "barrier_eV": {"r²SCAN": 1.89, "PBEsol": 1.47, "RPBE": 1.8}, "end_over_start_eV": {"r²SCAN": 0.89, "PBEsol": 0.64, "RPBE": 0.87}, "substitution_energy_eV": {"r²SCAN": 0.46, "PBEsol": 0.37, "RPBE": 0.36}, "binding_to_the_vacancy_eV": {"r²SCAN": -0.75, "PBEsol": -0.78, "RPBE": -0.68}, "activation_over_the_host's_own_atom_eV": {"r²SCAN": 1.09, "PBEsol": 0.78, "RPBE": 0.98}, "barrier_of_the_host's_own_atom_eV": {"r²SCAN": 1.56, "PBEsol": 1.47, "RPBE": 1.51}, "vacancy's_formation_energy_with_no_guest_eV": {"r²SCAN": 3.41, "PBEsol": 3.53, "RPBE": 2.99}, "log10_of_the_hop's_rate_per_s": {"100 °C": {"r²SCAN": -12.7, "PBEsol": -6.9, "RPBE": -11.4, "spread": 5.8}, "400 °C": {"r²SCAN": -1.0, "PBEsol": 2.2, "RPBE": -0.3, "spread": 3.2}}, "in_r²SCAN": {"with_no_vacancy": {"distance_from_the_site_Å": 0.8, "neighbours": {"Ta": {"count": 7, "shortest_Å": 2.58, "mean_Å": 2.74}}, "charge_e": -1.04, "volume_Å³": 19.3, "moment_μB": 0.0}, "at_the_start": {"neighbours": {"Ta": {"count": 7, "shortest_Å": 2.57, "mean_Å": 2.74}}, "charge_e": -0.98, "volume_Å³": 20.0, "moment_μB": 0.0, "atoms_near": "Ta 0.89 2.41 0.00; Ta -0.86 1.34 2.03; Ta 1.50 -2.13 -0.30; Ta -0.47 -1.78 1.89; Ta 2.29 0.09 1.55; Ta 2.27 0.58 -1.49; N -2.36 0.92 -1.36; Ta -1.83 2.63 -0.35; N -0.76 -1.01 -3.05; Ta -3.31 0.20 0.36; N 3.24 -0.82 -0.20"}, "at_the_top": {"neighbours": {"N": {"count": 2, "shortest_Å": 1.82, "mean_Å": 1.93}, "Ta": {"count": 5, "shortest_Å": 2.75, "mean_Å": 2.98}}, "charge_e": 0.96, "volume_Å³": 14.4, "moment_μB": 0.0, "atoms_near": "N -1.49 -0.34 0.98; N 0.04 -1.93 -0.65; N 2.34 -0.37 -1.21; Ta 1.50 0.92 2.11; Ta -2.06 -1.96 -0.32; Ta -1.23 1.57 2.23; Ta 0.69 2.99 0.03; Ta -3.12 0.74 0.18; Ta 3.23 -0.68 0.72; Ta 2.82 1.71 -0.92; Ta 2.09 -2.50 -1.08; Ta 1.51 -0.02 -3.15; Ta -2.20 0.21 -2.71; Ta -0.39 -2.23 -2.75; N 0.60 2.84 2.12"}, "moving_most_across_the_top": "the guest", "at_the_end": {"neighbours": {"N": {"count": 1, "shortest_Å": 1.93, "mean_Å": 1.93}, "Ta": {"count": 7, "shortest_Å": 2.64, "mean_Å": 2.79}}, "charge_e": -0.21, "volume_Å³": 17.2, "moment_μB": 0.0}, "jump_Å": 3.74, "neighbours_left_behind": 6, "other_atoms_that_moved_over_1_Å": [], "band": [[0.0, 0.0], [0.7, 0.65], [1.3, 1.38], [2.0, 1.7], [2.7, 1.89], [3.4, 1.17], [3.7, 0.89]], "other_bands'_tops_eV": ["1.90"], "moved_with_spin": false, "rise_in_the_cell's_pressure_from_start_to_top_GPa": -1.01, "estimated_change_at_a_relaxed_volume_eV": {"barrier": -0.01}}}, {"hop": 2, "cell": 1, "between_sites_of": "Ta", "no_binding": "The guest's places with and without the vacancy are 1.9 Å apart, so the difference between two sites would count as binding.", "doubts": ["At the start, the guest lies over 1 Å from its place in the hop of the host's own atom."], "barrier_eV": {"r²SCAN": 0.12, "PBEsol": 0.08, "RPBE": 0.09}, "end_over_start_eV": {"r²SCAN": -0.64, "PBEsol": -0.55, "RPBE": -0.6}, "substitution_energy_eV": {"r²SCAN": 0.47, "PBEsol": 0.24, "RPBE": 0.36}, "barrier_of_the_host's_own_atom_eV": {"r²SCAN": 0.37, "PBEsol": 0.37, "RPBE": 0.33}, "vacancy's_formation_energy_with_no_guest_eV": {"r²SCAN": 1.6, "PBEsol": 1.64, "RPBE": 1.47}, "log10_of_the_hop's_rate_per_s": {"100 °C": {"r²SCAN": 11.3, "PBEsol": 11.7, "RPBE": 11.7, "spread": 0.4}, "400 °C": {"r²SCAN": 12.3, "PBEsol": 12.5, "RPBE": 12.5, "spread": 0.2}}, "in_r²SCAN": {"with_no_vacancy": {"distance_from_the_site_Å": 0.3, "neighbours": {"Ta": {"count": 10, "shortest_Å": 2.58, "mean_Å": 2.88}}, "charge_e": -0.81, "volume_Å³": 17.4, "moment_μB": 0.0}, "at_the_start": {"neighbours": {"Ta": {"count": 7, "shortest_Å": 2.63, "mean_Å": 2.8}}, "charge_e": -0.95, "volume_Å³": 21.5, "moment_μB": 0.0, "atoms_near": "Ta 1.35 -1.19 1.92; Ta 2.31 1.19 0.44; Ta -0.74 -2.49 0.50; Ta 2.07 -1.13 -1.36; Ta 0.11 1.47 2.34; Ta -2.58 -1.24 -1.10; N -2.49 0.71 -1.69; Ta 0.18 3.15 -0.02; N -0.13 2.70 -2.19; Ta -0.54 -2.05 -2.86"}, "at_the_top": {"neighbours": {"Ta": {"count": 6, "shortest_Å": 2.56, "mean_Å": 2.77}}, "charge_e": -0.86, "volume_Å³": 21.2, "moment_μB": 0.0, "atoms_near": "Ta 0.68 1.54 1.93; Ta -0.27 -2.59 0.00; Ta 1.87 -1.20 1.41; Ta -1.99 -1.25 -1.66; Ta 2.75 1.16 -0.10; Ta -0.58 -1.41 2.57; N -1.95 0.70 -2.26; Ta 0.69 3.14 -0.53; Ta 2.44 -1.13 -1.89; Ta -3.14 1.14 -0.53; Ta -2.38 1.11 2.22"}, "moving_most_across_the_top": "the guest", "at_the_end": {"neighbours": {"Ta": {"count": 8, "shortest_Å": 2.56, "mean_Å": 2.7}}, "charge_e": -1.23, "volume_Å³": 20.5, "moment_μB": 0.0}, "jump_Å": 1.84, "neighbours_left_behind": 3, "other_atoms_that_moved_over_1_Å": [], "band": [[0.0, 0.0], [0.3, 0.04], [0.8, 0.13], [1.1, 0.01], [1.4, -0.25], [1.7, -0.52], [1.8, -0.6]], "other_bands'_tops_eV": ["0.13"], "moved_with_spin": false, "rise_in_the_cell's_pressure_from_start_to_top_GPa": 0.0, "estimated_change_at_a_relaxed_volume_eV": {"barrier": 0.0}}}, {"hop": 3, "cell": 2, "between_sites_of": "Ta", "barrier_eV": {"r²SCAN": 0.5, "PBEsol": 0.57, "RPBE": 0.43}, "end_over_start_eV": {"r²SCAN": -0.17, "PBEsol": -0.11, "RPBE": -0.13}, "substitution_energy_eV": {"r²SCAN": -0.17, "PBEsol": -0.2, "RPBE": -0.16}, "binding_to_the_vacancy_eV": {"r²SCAN": 0.44, "PBEsol": 0.48, "RPBE": 0.4}, "activation_over_the_host's_own_atom_eV": {"r²SCAN": -0.51, "PBEsol": -0.47, "RPBE": -0.5}, "barrier_of_the_host's_own_atom_eV": {"r²SCAN": 0.56, "PBEsol": 0.56, "RPBE": 0.53}, "vacancy's_formation_energy_with_no_guest_eV": {"PBEsol": 4.45, "RPBE": 4.03}, "log10_of_the_hop's_rate_per_s": {"100 °C": {"r²SCAN": 6.2, "PBEsol": 5.3, "RPBE": 7.1, "spread": 1.8}, "400 °C": {"r²SCAN": 9.4, "PBEsol": 8.9, "RPBE": 9.9, "spread": 1.0}}, "in_r²SCAN": {"with_no_vacancy": {"distance_from_the_site_Å": 0.7, "neighbours": {"Ta": {"count": 9, "shortest_Å": 2.56, "mean_Å": 2.81}}, "charge_e": -1.16, "volume_Å³": 19.5, "moment_μB": 0.0}, "at_the_start": {"neighbours": {"N": {"count": 1, "shortest_Å": 1.94, "mean_Å": 1.94}, "Ta": {"count": 8, "shortest_Å": 2.63, "mean_Å": 2.86}}, "charge_e": -0.3, "volume_Å³": 18.4, "moment_μB": 0.0, "atoms_near": "N 1.55 0.57 1.02; Ta -0.47 -2.58 0.20; Ta -1.98 0.79 -1.59; Ta 0.55 -0.33 2.63; Ta 2.48 0.67 -0.86; Ta 0.29 2.15 -1.92; Ta -2.35 -0.82 1.57; Ta -1.31 1.77 2.23; Ta 2.28 -2.12 -0.78; N -0.36 3.15 1.09; N 0.65 -2.86 -1.87"}, "at_the_top": {"neighbours": {"Ta": {"count": 5, "shortest_Å": 2.53, "mean_Å": 2.64}}, "charge_e": -0.69, "volume_Å³": 20.5, "moment_μB": 0.0, "atoms_near": "Ta -2.18 1.06 -0.72; Ta 2.39 0.95 0.10; Ta 0.18 2.45 -0.95; Ta -0.68 -2.29 1.14; N 1.53 0.82 2.00; Ta 2.11 -1.85 0.18; N 0.47 -2.68 -0.96; Ta 0.39 -0.08 3.41"}, "moving_most_across_the_top": "the guest", "at_the_end": {"neighbours": {"N": {"count": 1, "shortest_Å": 1.81, "mean_Å": 1.81}, "Ta": {"count": 8, "shortest_Å": 2.59, "mean_Å": 2.87}}, "charge_e": -0.03, "volume_Å³": 15.9, "moment_μB": 0.0}, "jump_Å": 2.45, "neighbours_left_behind": 5, "other_atoms_that_moved_over_1_Å": [], "band": [[0.0, 0.0], [0.4, 0.19], [1.0, 0.47], [1.6, 0.34], [2.0, 0.06], [2.3, 0.03], [2.4, -0.24], [2.5, -0.22]], "band's_warnings": ["neb_end_point"], "moved_with_spin": false, "rise_in_the_cell's_pressure_from_start_to_top_GPa": 0.35, "estimated_change_at_a_relaxed_volume_eV": {"barrier": 0.01}}}, {"hop": 4, "cell": 3, "between_sites_of": "Ta", "barrier_eV": {"r²SCAN": 0.95, "PBEsol": 0.84, "RPBE": 0.84}, "end_over_start_eV": {"r²SCAN": -0.62, "PBEsol": -0.66, "RPBE": -0.62}, "substitution_energy_eV": {"r²SCAN": -0.22, "PBEsol": -0.47, "RPBE": -0.18}, "binding_to_the_vacancy_eV": {"r²SCAN": 0.15, "PBEsol": 0.12, "RPBE": 0.13}, "activation_over_the_host's_own_atom_eV": {"r²SCAN": 0.17, "PBEsol": 0.16, "RPBE": 0.06}, "barrier_of_the_host's_own_atom_eV": {"r²SCAN": 0.63, "PBEsol": 0.56, "RPBE": 0.64}, "vacancy's_formation_energy_with_no_guest_eV": {"r²SCAN": 2.87, "PBEsol": 2.98, "RPBE": 2.57}, "log10_of_the_hop's_rate_per_s": {"100 °C": {"r²SCAN": 0.0, "PBEsol": 1.6, "RPBE": 1.6, "spread": 1.6}, "400 °C": {"r²SCAN": 6.0, "PBEsol": 6.9, "RPBE": 6.9, "spread": 0.9}}, "in_r²SCAN": {"with_no_vacancy": {"distance_from_the_site_Å": 0.1, "neighbours": {"N": {"count": 2, "shortest_Å": 1.94, "mean_Å": 1.95}, "Ta": {"count": 9, "shortest_Å": 2.54, "mean_Å": 2.77}}, "charge_e": 0.04, "volume_Å³": 13.3, "moment_μB": 0.0}, "at_the_start": {"neighbours": {"N": {"count": 2, "shortest_Å": 1.92, "mean_Å": 1.94}, "Ta": {"count": 7, "shortest_Å": 2.56, "mean_Å": 2.67}}, "charge_e": 0.16, "volume_Å³": 13.9, "moment_μB": 0.0, "atoms_near": "N 1.68 0.65 -0.67; N -0.92 -1.37 1.07; Ta 1.35 1.98 0.92; Ta 1.47 -1.10 -1.83; Ta -1.42 0.49 -2.15; Ta -0.64 0.21 2.54; Ta -1.07 -2.34 -0.88; Ta -2.69 -0.25 0.33; Ta -1.42 2.45 0.20; Ta 1.00 2.20 -2.25; N -2.52 1.10 1.96; Ta 0.78 -2.98 1.60; N -1.17 2.64 -2.03"}, "at_the_top": {"neighbours": {"N": {"count": 1, "shortest_Å": 1.86, "mean_Å": 1.86}, "Ta": {"count": 5, "shortest_Å": 2.56, "mean_Å": 2.73}}, "charge_e": 0.32, "volume_Å³": 16.5, "moment_μB": 0.0, "atoms_near": "N 0.41 1.22 -1.34; N -2.20 -0.92 0.50; Ta 0.23 -0.57 -2.48; Ta 0.07 2.56 0.25; Ta -0.41 -2.41 1.00; Ta -1.76 0.72 1.88; N 1.74 -2.32 1.10; Ta -2.23 -1.80 -1.43; Ta 2.38 -2.17 -1.31; Ta 2.43 1.69 -1.84; N -0.50 0.33 3.52"}, "moving_most_across_the_top": "the guest", "at_the_end": {"neighbours": {"Ta": {"count": 8, "shortest_Å": 2.6, "mean_Å": 2.88}}, "charge_e": -0.88, "volume_Å³": 21.0, "moment_μB": 0.0}, "jump_Å": 3.35, "neighbours_left_behind": 8, "other_atoms_that_moved_over_1_Å": [], "band": [[0.0, 0.0], [0.4, 0.18], [0.9, 0.64], [1.4, 0.99], [2.0, 0.34], [2.5, -0.1], [3.0, -0.42], [3.4, -0.65]], "moved_with_spin": false, "rise_in_the_cell's_pressure_from_start_to_top_GPa": 0.02, "estimated_change_at_a_relaxed_volume_eV": {"barrier": 0.0}}}], "run_times": ["r²SCAN relaxations and elastic bands in our DFT code, for a hop into a vacancy, 7 runs (99 atoms): 32 to 67 s each on one H100.", "searches for lower electronic states, and single points in r²SCAN, PBEsol and RPBE, in our DFT code, 6 runs (99 to 100 atoms): 51 to 147 s each on one H200.", "a search for paths on the learned potential PET-MAD-S 1.6, 4 runs (99 atoms): 314 to 454 s each on 4 vCPUs (Intel Xeon).", "searches for lower electronic states, and single points in r²SCAN, PBEsol and RPBE, in our DFT code, 9 runs (99 to 100 atoms): 51 to 164 s each on one H100.", "r²SCAN relaxations in our DFT code, of a guest on the host's site, 4 runs (100 atoms): 284 to 369 s each on 8 vCPUs (AMD EPYC).", "r²SCAN relaxations and elastic bands in our DFT code, for a hop into a vacancy (99 atoms): 36 s on one H200.", "r²SCAN relaxation of an element's crystal in our DFT code, 2 runs (1 to 2 atoms): 6 to 11 s each on 8 vCPUs (AMD EPYC).", "PBEsol relaxation of an element's crystal in our DFT code, 2 runs (1 to 2 atoms): 5 to 8 s each on 8 vCPUs (AMD EPYC).", "RPBE relaxation of an element's crystal in our DFT code, 2 runs (1 to 2 atoms): 6 to 9 s each on 8 vCPUs (AMD EPYC)."]}